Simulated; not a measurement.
{"formula": "CaMg5Ni2", "space_group": "Immm", "property": "orbital make-up of the electronic states", "method": {"name": "r²SCAN, with Löwdin's projections of the states", "program": "our DFT code", "known_error": "In our tests on 61 crystals, our DFT code and VASP agreed within 0.05 eV on a centre and 1 point on a share nine times in ten, but another choice of orbitals often changes a share by 10 to 60% of itself, and typically moves a centre by 0.1 eV, or by 0.3 for an early metal's d and 0.7 for a metal's p."}, "notes": ["Our DFT code projects the states on free atoms' orbitals, made orthogonal by Löwdin's method, and our own script averages over energy, so counts and shares are approximate.", "A shell's centre is the mean energy of the middle 80% of its filled states, over all its element's atoms, and its marks are the means around their 10% and 90% points. Its count includes its share of the bonds, so a formally empty shell has one too.", "Energies are from the Fermi level, and states are counted down to −12 eV. A shell may have gaps between its marks, so its centre is a mean and needn't be a level. Weight in a distant band can pull a mark far out, and the centre too.", "Densities of states are of both spins, and are converged to about 5%, except beside narrow peaks and in dips. Those at the Fermi level are averaged over about 0.1 eV, so beside a steep edge they take in its tail.", "The empty d shell of Ca is projected on for the shares, and not for the counts.", "The d shell of Ca is wide enough to take in part of the neighbours' states, so its weight at the Fermi level can be too high."], "caution": "Some of these results are doubtful; see the notes after them.", "structure": {"cell": {"a": 4.207, "b": 7.976, "c": 9.855}, "sites": [["Ca", "2a", 0, 0, 0], ["Mg", "2d", 0.5, 0, 0.5], ["Mg", "8l", 0, 0.1845, 0.3333], ["Ni", "4j", 0.5, 0, 0.2433]], "relaxed_in": "r²SCAN", "starting_structure": "a calculated one from the Alexandria database"}, "values": {"filled_shells": {"Ni 3d": {"electrons_per_atom": 9.2, "centre_eV": -1.45, "lower_mark_eV": -2.0, "upper_mark_eV": -0.9}}, "states_at_the_fermi_level_per_eV_per_atom": 0.57, "mean_states_per_eV_per_atom_in_ranges_from_the_fermi_level": {"−1.5 to 0 eV": 1.25, "−0.3 to 0 eV": 0.5, "0 to 0.3 eV": 0.51, "0 to 1.5 eV": 0.48}, "shares_at_the_fermi_level_percent": {"Ni 3d": 24, "Ca 3d": 14, "the rest": 63}, "states_at_the_fermi_level_per_eV_per_atom_of_its_element": {"Ca 3d": 0.61, "Ni 3d": 0.54}}, "ground_state": {"method": "r²SCAN", "program": "our DFT code", "energy_above_hull_meV_per_atom": 96, "magnetic_order": "none"}, "notes_on_the_results": {"notes": ["Within 1.5 eV of the Fermi level the density of states, per eV and atom and averaged over about 0.1 eV, is highest (4.29) at −1.40 eV. It stays above half of that from −1.63 to −1.23 eV, which reaches beyond those 1.5 eV. Within 1.5 eV of the Fermi level it is lowest (0.36) at the upper end of that range.", "The rest of the states lies in shells that aren't named, such as most elements' outer s, or in no orbital, as between the atoms. At the Fermi level it is so large that the named shells are a poor description. Most metals' empty p shells aren't projected on, so their neighbours' counts and shares take in part of that weight."]}, "run_times": {"this_property": ["Our DFT code, r²SCAN single point with density of states, 2 runs (8 atoms, 10×10×10 k-mesh, 18×18×18 k-mesh for the density of states): 26 to 37 s each on 16 vCPUs (AMD EPYC).", "Of these, the runs added for the analysis of the shells (methods run: r²SCAN) used 9.9 vCPU-minutes.", "Of these, the runs added for the analysis of the Fermi level (methods run: r²SCAN) used 6.9 vCPU-minutes.", "A calculation may also rest on runs that weren't added for it."]}}